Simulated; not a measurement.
{"formula": "CsAgHfTe3", "space_group": "P2_1/m", "property": "relaxed structure and formation energy", "method": {"name": "r²SCAN+rVV10", "program": "dft"}, "notes": ["A learned potential took the relaxation's first steps, and DFT finished it. No distortion of lower symmetry was looked for, except any that an order of spins or orbitals brings, so the crystal may be unstable against one.", "The values with spin–orbit coupling rest on a further run, with no atom moved. All the others leave it out.", "The hull is built from a list of measured and predicted phases of these elements, in the same method. Most of those were relaxed by a learned potential and then loosely by DFT, which in a few left the potential's cell as it was.", "In our tests the cohesive energies of 22 transition metals missed by 0.4 eV per atom on average, and a compound carries its elements' errors in proportion.", "A label such as Te1 counts that element's sites, in the structure's order.", "The formation energy is relative to bcc Cs, fcc Ag, hcp Hf and trigonal Te.", "Our list of phases has no other structure of this formula, so none was compared.", "r²SCAN+rVV10 puts Cu's and Ag's filled d levels too high, so such a compound's gap is typically 0.6 to 1.1 eV too narrow, and can close.", "With spin–orbit coupling a gap in r²SCAN+rVV10 is usually too narrow, so it needn't be nearer the real one than the gap without."], "caution": "Some of these results are doubtful; see the notes after them.", "values": {"formation_energy_eV_per_atom": -0.931, "energy_above_hull_meV_per_atom": 0, "cohesive_energy_eV_per_atom": 3.96, "band_gap_eV": 0.44, "gap_is_direct": false, "least_direct_gap_eV": 0.47, "density_g_per_cm3": 6.59, "volume_Å3_per_atom": 33.67, "magnetic_order": "none", "formation_energy_with_spin_orbit_eV_per_atom": -0.925, "band_gap_with_spin_orbit_eV": 0.31, "least_direct_gap_with_spin_orbit_eV": 0.35, "dimensions_of_bonding": 3, "is_polar": false, "nearest_neighbours_Å": {"Ag–Te": 2.79, "Hf–Te": 2.81, "Cs–Te": 3.74}, "neighbours": {"Cs": "8 Te at 3.74 to 4.34 Å, 2 Cs at 4.23 Å and 2 Ag at 4.35 Å", "Ag": "4 Te (1 at 2.79, 2 at 2.84 and 1 at 2.89 Å), 2 Ag at 2.97 Å and 2 Hf at 3.40 Å [AgTe₄ tetrahedron, angles 96 to 118°]", "Hf": "6 Te at 2.81 to 2.95 Å and 2 Ag at 3.40 Å [HfTe₆ octahedron, angles 80 to 105°]", "Te1": "1 Ag at 2.79 Å, 2 Hf at 2.91 Å and 3 Cs (2 at 3.80 and 1 at 4.16 Å)", "Te2": "3 Hf (2 at 2.94 and 1 at 2.95 Å) and 2 Cs at 3.74 Å", "Te3": "1 Hf at 2.81 Å, 3 Ag (2 at 2.84 and 1 at 2.89 Å) and 3 Cs (2 at 3.79 and 1 at 4.34 Å)"}, "lowest_mixture_of_other_formulas": [{"formula": "Cs2Ag2HfTe4", "space_group": "C222", "share_of_atoms": 0.75, "formation_energy_eV_per_atom": -0.908, "structure_is_by_analogy": true}, {"formula": "HfTe2", "space_group": "P-3m1", "share_of_atoms": 0.25, "formation_energy_eV_per_atom": -0.981, "structure_is_from": "the Materials Project"}], "energy_above_that_mixture_meV_per_atom": -5}, "structure": {"cell": {"a": 9.495, "b": 4.231, "c": 10.968, "beta": 113.51}, "sites": [["Cs", "2e", 0.2496, 0.25, 0.2774], ["Ag", "2e", 0.0723, 0.25, 0.6004], ["Hf", "2e", 0.6935, 0.25, 0.1632], ["Te", "2e", 0.1119, 0.25, 0.8663], ["Te", "2e", 0.5338, 0.25, 0.8705], ["Te", "2e", 0.7472, 0.25, 0.4348]], "relaxed_in": "r²SCAN+rVV10", "before_relaxation": {"source": "a calculated one, made by putting other elements into a structure from the Materials Project or the Crystallography Open Database and relaxing it with the learned potential PET-OMat", "space_group": "P2_1/m", "cell": {"a": 9.704, "b": 4.271, "c": 11.324, "beta": 115.08}, "sites": [["Cs", "2e", 0.2486, 0.25, 0.2738], ["Ag", "2e", 0.0763, 0.25, 0.6003], ["Hf", "2e", 0.6912, 0.25, 0.1671], ["Te", "2e", 0.1181, 0.25, 0.8604], ["Te", "2e", 0.5361, 0.25, 0.8755], ["Te", "2e", 0.7479, 0.25, 0.4339]]}}, "notes_on_the_results": {"notes": ["With a gap as narrow as this crystal's, r²SCAN+rVV10 can put the wrong valley lowest, as it does in Ge.", "Through its 4 Te, Ag shares edges with 2 Ag and 2 Hf, and corners with 2 Ag (Ag–Te–Ag 96°) and 1 Hf. Through its 6 Te, Hf shares edges with 2 Ag and 4 Hf, and a corner with 1 Ag. That count leaves out Cs.", "No moments survive from a start with parallel spins.", "The band gap is indirect, from Γ to the zone-boundary point k = (0, 0, 0.5). The least direct gap lies at Γ. Here k is in the reciprocal axes of the conventional cell.", "Spin–orbit coupling changes the gap by at most a third, and on average narrows the direct gaps by under a third of the least one, so the bands are taken not to be inverted by it."], "on_the_method": {"known_error": "On compounds with a large volume per atom in our tests, it missed measured formation enthalpies by 0.06 eV per atom and volumes by 1.7% on average. Its competing phases and elements may have used any of our builds. Put on one zero, their energies agreed within 0.13 meV per atom in nine of ten, but about one magnetic run in fifty ended in another state."}}, "run_times": {"relaxation_and_ground_state": ["The learned potential PET-MAD, first guess at the structure, which DFT may not use (12 atoms): 13 s on 4 vCPUs (Intel Xeon).", "r²SCAN+rVV10 single point, 2 runs (12 atoms): 18 s (32 k-points) and 37 s (24 k-points, spin-polarised) on 4 vCPUs (Intel Xeon).", "r²SCAN+rVV10 single point, 2 runs (12 atoms): 8 s (128 k-points) and 16 s (120 k-points) on 16 vCPUs.", "r²SCAN+rVV10 relaxation (12 atoms, 48 k-points, 6 steps): 11 s on 16 vCPUs (AMD EPYC).", "r²SCAN+rVV10 single point with band energies, 2 runs (12 atoms, 60 k-points): 23 s (bands at 21 k-points) and 38 s (bands at 118 k-points) on 16 vCPUs (Intel Xeon).", "r²SCAN+rVV10+SOC single point with band energies, 2 runs (12 atoms, 32 k-points): 27 s (with a search for the band edges over many further k-points) and 31 s (bands at 12 k-points) on 16 vCPUs (Intel Xeon).", "Together these used 46 vCPU-minutes."]}}